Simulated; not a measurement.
{"formula": "Ba8PdAu3", "space_group": "R-3m", "property": "magnetic ground state among collinear orders", "method": {"name": "r²SCAN+rVV10", "program": "dft", "known_error": "On metals with no moment on V to Ni or in an f shell in our tests, it told rightly whether a magnet has a net moment or is an antiferromagnet in 4 of 7, gave moments to 7 of 18 that have no magnetic order, and made weak magnets' moments several times too large. Its competing phases and elements may have used any of our builds. Put on one zero, their energies agreed within 0.13 meV per atom in nine of ten, but about one magnetic run in fifty ended in another state."}, "notes": ["The values with spin–orbit coupling rest on a further run, with no atom moved and the spins started along c. All the others leave it out.", "The polarisation is averaged over about 0.1 eV."], "caution": "Some of these results are doubtful; see the notes after them.", "values": {"magnetic_order": "ferromagnetic", "kind_of_order_is_decided_in_this_method": false, "net_moment_μB_per_formula_unit": 1.19, "magnetisation_T": 0.025, "spin_polarisation_at_fermi_level_percent": 6, "with_spin_orbit": {"net_spin_moment_μB_per_formula_unit": 0.3}, "without_it_on_the_same_k_points": {"net_spin_moment_μB_per_formula_unit": 0.18}, "list_of_orders": [{"order": "parallel spins", "energy_meV_per_magnetic_atom": 0}, {"order": "no moments", "energy_meV_per_magnetic_atom": 9.3}]}, "structure": {"cell": {"a": 9.384, "c": 22}, "sites": [["Ba", "6c", 0, 0, 0.2537], ["Ba", "18h", 0.162, 0.838, 0.0796], ["Pd", "3a", 0, 0, 0], ["Au", "9e", 0.5, 0, 0]], "relaxed_in": "r²SCAN+rVV10", "starting_structure": "a calculated one from the Alexandria database"}, "ground_state": {"method": "r²SCAN+rVV10", "program": "dft", "energy_above_hull_meV_per_atom": 16}, "notes_on_the_results": {"notes": ["By their coarse meshes of k-points, the list's energies can be several meV off.", "The magnetic order is undecided, since a rougher run with opposed spins, which are slight within the atomic spheres, ended near or below parallel spins and wasn't followed up. The values are for the lowest of the other states. The moment lies between the atoms. DFT often gives a metal weak moments that the real one lacks, so this one's may not be real.", "No state is clearly lower than this one, of those found from seven collinear starts. The list's distances and energies, per Ba, are from rougher runs with fewer k-points, on the structure relaxed from parallel spins. With the two compared states relaxed and with the full k-points, the best other state lies 8.0 meV per Ba higher. Most of the moment lies outside the spheres of the atoms that count as magnetic, so these energies aren't couplings between those atoms' spins. One rougher run, whose opposed spins are slight within the atomic spheres, ended 0.1 meV per Ba below parallel spins, and isn't counted among the other states. So parallel spins may lead by less or not at all.", "Its states at the Fermi level have no value with spin–orbit coupling, since the ground state and the further runs with it and without it don't all have the same net moment, which may or may not be the coupling's doing."]}}